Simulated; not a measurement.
{"formula": "BaFe2(PO4)2", "space_group": "P1", "property": "band gap and magnetic moments under pressure", "method": {"name": "r²SCAN+U (U = 2.5 eV on Fe), from cells of slightly less and more volume with the shape and atoms relaxed, at 0 K", "program": "dft", "known_error": "In our tests of r²SCAN on nine mostly stiff crystals without moments, the gap's dE/d ln V was on average 1.0 eV from the measured one and its dE/dP 7 meV per GPa, though a soft crystal's error per GPa can be many times that, and those tests say nothing of a magnet's slopes."}, "notes": ["The remaining notes are on the crystal's structure and ground state.", "In our tests on oxides, the gap in r²SCAN with a U missed measured ones by 0.5 eV on average, and was about as often too wide as too narrow.", "r²SCAN+U can choose the wrong magnetic order, or give one to a crystal that really has none.", "With a U, an order of the d orbitals can distort a crystal far more than it really does."], "caution": "Some of these results are doubtful; see the notes after them.", "values": {"gap_slope_with_pressure_meV_per_GPa": -11.2, "gap_slope_with_log_volume_eV": 0.74, "least_direct_gap_slope_with_log_volume_eV": 0.74, "log_moment_slope_with_log_volume": 0.01, "hydrostatic_bulk_modulus_GPa": 65.8}, "structure": {"cell": {"a": 4.882, "b": 4.886, "c": 8.27, "alpha": 73.25, "beta": 73.7, "gamma": 60.16}, "sites": [["Ba", "1a", 0, 0, 0], ["Fe", "1a", 0.1728, 0.1665, 0.4898], ["Fe", "1a", 0.8265, 0.8405, 0.5106], ["P", "1a", 0.4232, 0.4301, 0.7279], ["P", "1a", 0.5822, 0.5793, 0.2728], ["O", "1a", 0.1552, 0.4438, 0.6528], ["O", "1a", 0.2579, 0.853, 0.3394], ["O", "1a", 0.3497, 0.3614, 0.9215], ["O", "1a", 0.4347, 0.7568, 0.6679], ["O", "1a", 0.5769, 0.2495, 0.3419], ["O", "1a", 0.6369, 0.6411, 0.0791], ["O", "1a", 0.7536, 0.1609, 0.665], ["O", "1a", 0.8579, 0.5733, 0.3352]], "relaxed_in": "r²SCAN+U (U = 2.5 eV on Fe)", "starting_structure": "a calculated one from the Materials Project"}, "ground_state": {"method": "r²SCAN+U", "program": "dft", "energy_above_hull_meV_per_atom": 0, "band_gap_eV": 3.09, "magnetic_order": "antiferromagnetic"}, "notes_on_the_results": {"notes": ["With 2% less and more volume (steps of 0.02 in ln V), and the shape and atoms relaxed, in the same magnetic order, the pressure changes by +1.38 and −1.25 GPa, which is a bulk modulus of 65.8 GPa. Each 1% of volume changes a by 0.14%, b by 0.12% and c by 0.67%, and the angles too.", "The r²SCAN+U gap changes by −15 meV when squeezed and by +14 meV when stretched, so dE/d ln V is 0.74 eV and dE/dP is −11.2 meV per GPa.", "The gap stays direct, so the least direct gap has nearly the same slope.", "The integral of the spin density's size, which is 0.61 μB per atom, changes by −0.03% when squeezed and by +0.03% when stretched, so d ln m/d ln V is 0.01.", "A slope of under 1 eV in the volume is within the method's error, so even its sign is unsure.", "The remaining notes are on the crystal's structure and ground state.", "The crystal's relaxation began in space group P-1 with 13 atoms in the primitive cell, and didn't keep that symmetry."]}, "run_times": {"this_property": ["r²SCAN+U relaxation in a fixed cell, 9 runs (26 atoms, 128 k-points, spin-polarised): from 87 s (1 step) to 6.5 min (7 steps) on 16 vCPUs (AMD EPYC), summing to 41 min.", "r²SCAN+U single point with band energies, 3 runs (26 atoms, 128 k-points, bands at 76 k-points, spin-polarised): 87 s to 1.8 min each on 16 vCPUs (AMD EPYC), summing to 5.0 min.", "Together these used 12 vCPU-hours."]}}